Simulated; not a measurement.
{"formula": "Na4La3NpTe8", "space_group": "R-3m", "property": "electric field gradients and quadrupole couplings", "method": {"name": "r²SCAN+rVV10", "program": "dft", "known_error": "In our tests on 74 crystals, none a known magnet or with a U, 83 quadrupole couplings lay typically 10% from the measured ones, but small ones can be far off, and in four salts with nearly degenerate d orbitals Fe's Mössbauer splittings were mostly 1.6 to 3 times too large."}, "notes": ["The gradients are for atoms at rest. Vzz is the tensor's principal value of largest size. A coupling is the size of eQVzz/h, for the isotope's tabulated quadrupole moment Q (Stone, IAEA, INDC(NDS)-0833, 2021). A site's number counts its element's sites in the structure's order.", "Spin–orbit coupling is left out, which can move the gradients at and beside Np and Te. In our tests it moved some heavy elements' by next to nothing, and Bi's in Bi₂Se₃ by over half.", "The gradients are those of the magnetic state, whose order, uneven filling of the orbitals or slight distortion can give a site a gradient or an asymmetry that the structure's symmetry forbids. Where it makes a site's atoms differ, the largest is given. An NQR line leaves out the hyperfine field of that order, which would split it.", "The remaining notes are on the crystal's structure and ground state.", "A partly filled 5f shell has several states in r²SCAN, and a calculation can end in one that is up to 0.1 eV per atom above the lowest, with another gap and another ranking of the magnetic orders.", "The ground state's moments on neptunium are the spins alone, without the orbital moments that spin–orbit coupling brings. The real moments on neptunium, and their order, may be quite different, or they may vanish.", "The ground state's two gaps alone don't show whether spin–orbit coupling has inverted the bands.", "With moments on an open 5f shell, the gap in r²SCAN+rVV10 was typically one to two thirds of HSE06's in our tests, both without spin–orbit coupling, which may narrow them.", "With spin–orbit coupling a gap in r²SCAN+rVV10 is usually too narrow, unless the bands are inverted, so it needn't be nearer the real one than the gap without.", "r²SCAN+rVV10 can choose the wrong magnetic order, or give one to a crystal that really has none."], "caution": "The crystal's structure or ground state is in some doubt; see the notes after the results.", "structure": {"cell": {"a": 9.192, "c": 22.152}, "sites": [["Na", "3a", 0, 0, 0], ["Na", "9e", 0.5, 0, 0], ["La", "9d", 0.5, 0, 0.5], ["Np", "3b", 0, 0, 0.5], ["Te", "6c", 0, 0, 0.249], ["Te", "18h", 0.1645, 0.8355, 0.5813]], "relaxed_in": "r²SCAN+rVV10", "starting_structure": "a calculated one from the Alexandria database"}, "values": {"sites": {"Na1": {"Vzz_1e21_V_per_m2": -0.007, "asymmetry": 0.0, "Vzz_axis": "along c", "isotope": "23Na", "quadrupole_coupling_size_MHz": 0.018, "highest_NQR_line_MHz": 0.009}, "Na2": {"Vzz_1e21_V_per_m2": -0.009, "asymmetry": 0.22, "Vzz_axis": "at 54° to its shortest bond (to Te)", "isotope": "23Na", "quadrupole_coupling_size_MHz": 0.023, "highest_NQR_line_MHz": 0.012}, "La": {"Vzz_1e21_V_per_m2": 1.57, "asymmetry": 0.22, "isotope": "139La", "quadrupole_coupling_size_MHz": 7.8, "highest_NQR_line_MHz": 1.66}, "Np": {"Vzz_1e21_V_per_m2": null}, "Te1": {"Vzz_1e21_V_per_m2": 0.135, "asymmetry": 0.0}, "Te2": {"Vzz_1e21_V_per_m2": 1.87, "asymmetry": 0.23}}}, "ground_state": {"method": "r²SCAN+rVV10", "program": "dft", "energy_above_hull_meV_per_atom": 1, "magnetic_order": "ferromagnetic", "kind_of_order_is_decided_in_this_method": false}, "notes_on_the_results": {"notes": ["In 10²¹ V/m², Vzz comes out as +5.07 (asymmetry 0.00) at Np. That isn't given as a value, since the f shell may be partly filled, and this calculation can't be relied on for which of its orbitals are filled.", "The remaining notes are on the crystal's structure and ground state.", "The magnetic order is undecided, since the lowest states are too close to rank with confidence.", "The gap depends on the order: in r²SCAN+rVV10 and on the same k-points, another state, with opposed spins and no net moment, has a gap that is 0.08 eV wider.", "The magnetic order is in doubt, since the runs that ranked the orders may have filled the orbitals differently."]}, "run_times": {"this_property": ["r²SCAN+rVV10 single point with electric field gradients (16 atoms, 4×4×4 k-mesh, spin-polarised): 80 s on 16 vCPUs (Intel Xeon)."]}}